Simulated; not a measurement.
{"formula": "SrCaTi2N4", "space_group": "P4mm", "property": "dielectric response", "method": {"name": "r²SCAN perturbation theory, at 0 K", "program": "dft"}, "notes": ["In our tests on crystals that have gaps under 1.5 eV and no Pb or Bi, the electronic permittivity was up to 40% off.", "The indices and the reflectance, at normal incidence, hold well below the gap and above the vibrations, and the polarisability is by Clausius and Mossotti's relation. A single permittivity is a mean over directions, and the single index and the reflectance follow from the mean electronic permittivity. The principal indices are listed lowest first, and the birefringence is their spread.", "Tensors have x along a and y in the plane of a and b, and a Born tensor is that of the atom at its site's listed position, with a row for each direction of the field. An element's sites are numbered in the structure's order.", "The listed frequencies are harmonic, at Γ and transverse, with each degenerate set given once. Stability away from Γ wasn't calculated.", "The static permittivity is for a cell that keeps its shape, so it leaves out any part from a piezoelectric strain.", "The remaining notes are on the crystal's structure and ground state.", "The gap in r²SCAN is typically 20 to 30% too narrow, by our tests."], "caution": "Some of these results are doubtful; see the notes after them.", "values": {"static_permittivity": 29.2, "electronic_permittivity": 7.36, "ionic_permittivity": 21.8, "refractive_index": 2.71, "principal_refractive_indices": [2.61, 2.763, 2.763], "birefringence": 0.153, "reflectance_below_the_gap": 0.213, "electronic_polarisability_Å3_per_formula_unit": 18.1, "static_permittivity_tensor": [[34.4, 0, 0], [0, 34.4, 0], [0, 0, 18.9]], "electronic_permittivity_tensor": [[7.64, 0, 0], [0, 7.64, 0], [0, 0, 6.81]], "born_charges_e": [{"site": "Sr", "mean": 2.55, "tensor": [[2.35, 0, 0], [0, 2.35, 0], [0, 0, 2.95]]}, {"site": "Ca", "mean": 2.58, "tensor": [[2.35, 0, 0], [0, 2.35, 0], [0, 0, 3.05]]}, {"site": "Ti1", "mean": 4.31, "tensor": [[4.72, 0, 0], [0, 4.72, 0], [0, 0, 3.48]]}, {"site": "Ti2", "mean": 4.4, "tensor": [[4.97, 0, 0], [0, 4.97, 0], [0, 0, 3.24]]}, {"site": "N1", "mean": -2.94, "tensor": [[-2.01, 0, 0], [0, -2.01, 0], [0, 0, -4.8]]}, {"site": "N2", "mean": -3.01, "tensor": [[-2.19, 0, 0], [0, -2.19, 0], [0, 0, -4.65]]}, {"site": "N3", "mean": -3.94, "tensor": [[-5.08, 0, 0], [0, -5.1, 0], [0, 0, -1.64]]}], "infrared_active_frequencies_cm-1": [114, 134, 176, 213, 221, 292, 329, 367, 448, 561, 672, 695, 836], "permittivity_that_each_adds": [9.97, 0.3, 2.27, 0.61, 0.01, 0.24, 0.0, 0.04, 7.26, 0.09, 0.0, 1.04, 0.02], "other_optical_frequencies_cm-1": [312], "highest_polar_longitudinal_frequency_cm-1": 872}, "structure": {"cell": {"a": 3.834, "c": 7.605}, "sites": [["Sr", "1a", 0, 0, 0], ["Ca", "1b", 0.5, 0.5, 0.3117], ["Ti", "1a", 0, 0, 0.5708], ["Ti", "1b", 0.5, 0.5, 0.7496], ["N", "1a", 0, 0, 0.3311], ["N", "1b", 0.5, 0.5, 0.9914], ["N", "2c", 0.5, 0, 0.6618]], "relaxed_in": "r²SCAN", "starting_structure": "a calculated one from the Open Quantum Materials Database"}, "ground_state": {"method": "r²SCAN", "program": "dft", "energy_above_hull_meV_per_atom": 10, "magnetic_order": "none"}, "notes_on_the_results": {"notes": ["The k-mesh may be coarse for the vibrations. It wasn't refined further, since a small error in their forces would change the static permittivity by under 4%.", "The least direct gap is only 1.17 eV in r²SCAN, whose gaps are usually too narrow, so the electronic permittivity and the figures that grow with it may be too large. In our tests r²SCAN's ε∞ was 7% above measurement in GaAs, but 29% in Cu₂O, whose band edge has d states.", "Of the 21.8 that the ions add to the mean permittivity, 9.97 comes from the vibration at 114 cm⁻¹ (kinetic energy 59% Ca, 21% N and 16% Ti), 7.26 from that at 448 cm⁻¹ (68% N and 32% Ti) and 2.27 from that at 176 cm⁻¹ (51% Sr, 25% N and 20% Ti). The polar vibrations' mean frequency, weighted by what each adds and taken over inverse squares, is 155 cm⁻¹.", "The lowest optical vibration's kinetic energy is 59% Ca, 21% N and 16% Ti, and the highest one's 80% N and 19% Ti."], "on_the_method": {"known_error": "In our tests against measurements, in r²SCAN, electronic permittivities over 5, in transition metals' compounds, were typically 16% too high (12 crystals), and static ones from 20 to 40 were 16% off (20, mostly measured at room temperature)."}}, "run_times": {"this_property": ["r²SCAN DFPT Γ-point phonons, permittivity and Born charges with their ground state (8 atoms, 192 k-points, further k-points of its own for the field's response): 24 s on 16 vCPUs (AMD EPYC)."]}}